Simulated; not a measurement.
{"formula": "Cs2BiWO4(PO4)", "space_group": "Ibca", "property": "refractive index and optical absorption", "method": {"name": "r²SCAN with spin–orbit coupling, by independent particles, with the shift that would give HSE06's gap without the coupling, and without excitons, local fields or phonons", "program": "dft", "known_error": "In our tests it missed 15 measured gaps of compounds of Tl, Pb or Bi by 0.4 eV on average, mostly too low, and eight refractive indices were 4% too high."}, "notes": ["Each transition is smeared by 0.1 eV, which limits how well an onset is placed.", "The onsets share the error of HSE06's gap. In our tests on 35 oxides of early transition metals to which it gave over 4 eV, HSE06's gap was always wider than the measured one, mostly an edge of absorption, by 1.0 eV on average.", "The remaining notes are on the crystal's structure and ground state.", "With spin–orbit coupling a gap in r²SCAN is usually too narrow, so it needn't be nearer the real one than the gap without."], "caution": "The crystal's structure or ground state is in some doubt; see the notes after the results.", "structure": {"cell": {"a": 7.176, "b": 12.645, "c": 21.461}, "sites": [["Cs", "16f", 0.0309, 0.0852, 0.1592], ["Bi", "8d", 0.25, 0.335, 0], ["W", "8e", 0, 0.25, 0.3439], ["P", "8d", 0.25, 0.0736, 0], ["O", "16f", 0.0613, 0.1415, 0.7962], ["O", "16f", 0.0816, 0.1492, 0.0082], ["O", "16f", 0.199, 0.2162, 0.3906], ["O", "16f", 0.228, 0.0008, 0.5565]], "relaxed_in": "r²SCAN", "starting_structure": "a measured one from the Crystallography Open Database"}, "values": {"refractive_index_at_long_wavelengths": 1.82, "electronic_permittivity": 3.32, "refractive_index_at_589_nm": 1.86, "refractive_index_at_589_nm_by_polarisation": {"along a": 1.86, "along b": 1.88, "along c": 1.83}, "birefringence_at_long_wavelengths": 0.043, "birefringence_at_589_nm": 0.047, "abbe_number": 32, "onset_of_direct_absorption_at_1_per_μm_eV": 4.82, "onset_above_band_gap_eV": 0.11, "onset_of_direct_absorption_at_10_per_μm_eV": 4.88, "direct_absorption_at_589_nm_per_μm": 0, "efficiency_of_an_ideal_solar_cell_0.5_μm_thick_by_direct_absorption_percent": 0.0}, "ground_state": {"method": "r²SCAN", "program": "dft", "energy_above_hull_meV_per_atom": 0, "magnetic_order": "none"}, "notes_on_the_results": {"notes": ["Every transition is moved up by 0.91 eV, which without the coupling would make the least direct gap 5.48 eV, as in HSE06. The coupling narrows r²SCAN's least direct gap by 0.66 eV, to 3.92 eV, which the shift makes 4.82 eV. It narrows r²SCAN's band gap by 0.55 eV, and the same change turns the 5.26 eV in HSE06 into 4.71 eV.", "All polarisations reach 1 per μm together, at 4.82 eV.", "Up to 12 eV, the mean ε₂, smoothed by 0.1 eV, has peaks of 1.7 at 5.7 eV, 4.2 at 7.0 eV, 3.2 at 8.4 eV and 3.0 at 10.6 eV.", "Without the coupling, by the same functional and shift, absorption would reach 1 per μm at 5.48 eV, which is 0.22 eV above its band gap of 5.26 eV; the spread between polarisations would be 0.17 eV; the index at 589 nm would be 1.83; the Abbe number would be 38.2; a film's efficiency would be 0.0%.", "The remaining notes are on the crystal's structure and ground state.", "The ground state's band edges weren't searched for again with spin–orbit coupling, so its gap with that may be too wide.", "Without spin–orbit coupling, a wide gap in r²SCAN of an oxide of Bi is typically within about 10% of the measured edge of absorption."]}, "run_times": {"this_property": ["r²SCAN single point (52 atoms, 16 k-points): 10 s on 16 vCPUs (AMD EPYC).", "HSE06 single point with band energies (52 atoms, 9 k-points, bands at 6 k-points): 59 s on 32 vCPUs (AMD EPYC).", "r²SCAN+SOC single point with band energies (52 atoms, 16 k-points, with a search for the band edges over many further k-points): 72 s on 16 vCPUs (AMD EPYC).", "r²SCAN+SOC single point with independent-particle optics (52 atoms, 36 k-points, 288-point k-mesh for the optics, 818 bands): 26 min on 16 vCPUs (AMD EPYC).", "r²SCAN single point with independent-particle optics, 2 runs (52 atoms, 409 bands): 93 s (24 k-points, 12-point k-mesh for the optics, k·p interpolation between the k-points) and 3.0 min (36 k-points, 288-point k-mesh for the optics) on 16 vCPUs (AMD EPYC).", "Together these used 8.9 vCPU-hours."]}}